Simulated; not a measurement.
{"formula": "TaPtGe", "space_group": "Pnma", "property": "electric field gradients and quadrupole couplings", "method": {"name": "r²SCAN", "program": "dft", "known_error": "These runs use's own PAW data, which differ from the ground state's."}, "notes": ["The gradients are for atoms at rest. Vzz is the tensor's principal value of largest size. A coupling is the size of eQVzz/h, for the isotope's tabulated quadrupole moment Q (Stone, IAEA, INDC(NDS)-0833, 2021).", "Spin–orbit coupling is left out, which can move the gradients at and beside Ta and Pt. In our tests it moved some heavy elements' by next to nothing, and Bi's in Bi₂Se₃ by over half.", "We haven't compared a gradient at Pt with measurement, so the known error doesn't cover it."], "caution": "Some of these results are doubtful; see the notes after them.", "structure": {"cell": {"a": 6.53, "b": 3.846, "c": 7.632}, "sites": [["Ta", "4c", 0.0232, 0.25, 0.1571], ["Pt", "4c", 0.1591, 0.25, 0.5731], ["Ge", "4c", 0.2755, 0.25, 0.8742]], "relaxed_in": "r²SCAN", "starting_structure": "a calculated one from the Alexandria database"}, "values": {"sites": {"Ta": {"Vzz_1e21_V_per_m2": 3.92, "asymmetry": 0.5, "isotope": "181Ta", "quadrupole_coupling_size_MHz": 301, "highest_NQR_line_MHz": 62.8}, "Pt": {"Vzz_1e21_V_per_m2": -7.33, "asymmetry": 0.35, "Vzz_axis": "at 70° to its shortest bond (to Ge)"}, "Ge": {"Vzz_1e21_V_per_m2": 1.66, "asymmetry": 0.18, "isotope": "73Ge", "quadrupole_coupling_size_MHz": 7.86, "highest_NQR_line_MHz": 1.31}}}, "ground_state": {"method": "r²SCAN", "program": "dft", "energy_above_hull_meV_per_atom": 93, "magnetic_order": "none"}, "notes_on_the_results": {"notes": ["By Löwdin's projections in the DFT code, Pt's d orbitals hold 8.95 electrons, and dxy + dx²−y² − (dxz + dyz)/2 − dz² is +0.03, with z along the axis of Vzz. These counts move charge from anions to cations, so they compare only between sites with like neighbours, and to about 0.03 electron. A positive imbalance makes Vzz more positive, but uneven p orbitals, which aren't counted, often outweigh it.", "The gradient at Pt is what is left of large parts that cancel.", "At Ta and Ge, a coarser mesh of k-points may change the gradient by up to a quarter, or by 0.04 × 10²¹ V/m² where it is small."]}, "run_times": {"this_property": ["r²SCAN single point with electric field gradients (12 atoms, 924 k-points): 92 s on 4 vCPUs (Intel Xeon).", "r²SCAN single point with electric field gradients on a coarser k-mesh as a check (12 atoms, 480 k-points): 60 s on 4 vCPUs (Intel Xeon).", "r²SCAN single point (12 atoms, 480 k-points): 25 s on 16 vCPUs (Intel Xeon).", "Together these used 17 vCPU-minutes."]}}